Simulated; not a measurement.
{"formula": "BaHgSe2", "space_group": "Pmc2_1", "property": "relaxed structure and ground state", "method": {"name": "optB86b-vdW", "program": "VASP 6.6.1", "in_general": "The crystal is relaxed with density functional theory in VASP, a plane-wave PAW code, using optB86b-vdW, a nonlocal van der Waals functional, with spin. DFT starts from a learned potential's guess (PET-MAD or PET-OMat) where that lies near the starting structure, and from the starting structure too where the guess goes far. A few collinear magnetic orders are tried wherever a moment survives, and the relaxation keeps the starting symmetry unless such an order lowers it. All this is at 0 K, for perfectly ordered crystals, without zero-point energy, spin–orbit coupling or a Hubbard U. VASP gives the energies, forces and stresses, and our own optimiser moves the atoms and the cell, with the stress corrected for the finite cutoff."}, "structure": {"cell": {"a": 4.379, "b": 14.904, "c": 7.6}, "sites": [["Ba", "2a", 0, 0.1014, 0], ["Ba", "2a", 0, 0.3917, 0.3206], ["Hg", "2b", 0.5, 0.1441, 0.5072], ["Hg", "2b", 0.5, 0.3516, 0.8414], ["Se", "2a", 0, 0.2289, 0.626], ["Se", "2b", 0.5, 0.0157, 0.2741], ["Se", "2b", 0.5, 0.2589, 0.1168], ["Se", "2b", 0.5, 0.4717, 0.6103]], "relaxed_in": "optB86b-vdW", "starting_structure": "a measured one from the Crystallography Open Database", "before_relaxation": {"space_group": "Pmc2_1", "cell": {"a": 4.358, "b": 14.881, "c": 7.59}, "sites": [["Ba", "2a", 0, 0.1017, 0], ["Ba", "2a", 0, 0.3917, 0.322], ["Hg", "2b", 0.5, 0.1423, 0.5058], ["Hg", "2b", 0.5, 0.3504, 0.8371], ["Se", "2a", 0, 0.2247, 0.6183], ["Se", "2b", 0.5, 0.0166, 0.2766], ["Se", "2b", 0.5, 0.2608, 0.1106], ["Se", "2b", 0.5, 0.4703, 0.612]]}}, "values": {"volume_Å3_per_atom": 31.0, "density_g_per_cm3": 6.64, "formation_energy_eV_per_atom": -1.191, "band_gap_eV": 0.84, "least_direct_gap_eV": 0.89, "magnetic_order": "none"}, "measured": ["Measured at 153 K: a = 4.358 Å, b = 14.881 Å and c = 7.590 Å (Li et al., Journal of the American Chemical Society, 2016; COD 4125072). The relaxed volume is 0.8% larger. In the measured cell, the relaxed fractional coordinates put every atom within 0.08 Å of its measured place."], "notes_on_the_results": {"notes": ["Relaxed BaHgSe₂: space group Pmc2_1, 16 atoms in the primitive cell, 31.00 Å³ per atom, 6.64 g/cm³", "Neighbours: Ba1 has 7 Se (4 at 3.28, 2 at 3.33 and 1 at 3.42 Å). Ba2 has 7 Se (4 at 3.33, 1 at 3.36 and 2 at 3.39 Å). Hg1 has 4 Se (1 at 2.61, 2 at 2.68 and 1 at 3.13 Å) [HgSe₄, with angles of 83, 98, 109 and 125°; 1 more Se at 3.43 Å]. Hg2 has 5 Se (2 at 2.51, 2 at 3.29 and 1 at 3.33 Å, the nearest two 168° apart). Se1 has 4 Hg (2 at 2.68 and 2 at 3.29 Å, the nearest two 109° apart) and 2 Ba at 3.36 and 3.42 Å. Se2 and Se4 have 2 Hg (1 at 2.51 to 2.61 and 1 at 3.13 to 3.33 Å) and 4 Ba at 3.28 to 3.39 Å. Se3 has 1 Hg at 2.51 Å and 4 Ba at 3.33 Å.", "Formation energy: −1.191 eV per atom, from bcc Ba (space group Im-3m), β-Hg (space group I4/mmm; optB86b-vdW puts this form 20 meV per atom lower than α-Hg) and trigonal Se (space group P3_121).", "Magnetism: no moments survive from a start with parallel spins.", "Band gap (optB86b-vdW): 0.84 eV, indirect, from a point near k = (0.05, 0, 0) to the zone-boundary point k = (0, 0.5, 0). At their nearest, the two edges' k-points lie 0.22 Å⁻¹ apart. The least direct gap is 0.89 eV, at the zone-boundary point k = (0, 0.5, 0). Here k is in the reciprocal axes of the conventional cell."]}, "run_times": {"this_calculation": ["VASP, optB86b-vdW single point, 2 runs (16 atoms): 94 s (12 k-points, spin-polarised, light settings) and 2.0 min (40 k-points) on 32 vCPUs (AMD EPYC).", "The learned potential PET-OMat, finite-difference Hessian to precondition DFT's relaxation (16 atoms): 11 s on 4 vCPUs (AMD EPYC).", "VASP, optB86b-vdW relaxation (16 atoms, 12 k-points, 4 steps): 4.7 min on 32 vCPUs (AMD EPYC).", "VASP, optB86b-vdW single point with band energies (16 atoms, 24 k-points, bands at 52 k-points): 3.0 min on 32 vCPUs (AMD EPYC).", "Together these used 6.0 vCPU-hours."]}}